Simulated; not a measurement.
{"formula": "Ba4Bi3F17", "space_group": "P1", "property": "electric field gradients and quadrupole couplings", "method": {"name": "r²SCAN", "program": "dft", "known_error": "In our tests on 74 crystals, 83 quadrupole couplings of various elements lay typically 10% from the measured ones, and within 25% four times in five, though small ones can be far off."}, "notes": ["The gradients are for atoms at rest. Vzz is the tensor's principal value of largest size. A coupling is the size of eQVzz/h, for the isotope's tabulated quadrupole moment Q (Stone, IAEA, INDC(NDS)-0833, 2021, and for Bi arXiv:2503.19488). A site's number counts its element's sites in the structure's order. The gradients are calculated with harder PAW data than usual, which can change the gradients at elements other than Bi by about a tenth.", "Spin–orbit coupling is left out, which can move the gradients at and beside Bi. In our tests it moved some heavy elements' by next to nothing, and Bi's in Bi₂Se₃ by over half.", "The remaining notes are on the crystal's structure and ground state.", "Without spin–orbit coupling, the gap in r²SCAN of a compound of Pb, Bi or Po can be far wider than the real one, as it is in PbTe and Bi₂Te₃.", "With spin–orbit coupling a gap in r²SCAN is usually too narrow, so it needn't be nearer the real one than the gap without."], "caution": "Some of these results are doubtful; see the notes after them.", "structure": {"cell": {"a": 9.43, "b": 9.477, "c": 9.53, "alpha": 72.69, "beta": 72.76, "gamma": 72.93}, "sites": [["Ba", "1a", 0, 0, 0], ["Ba", "1a", 0.0394, 0.6259, 0.791], ["Ba", "1a", 0.1968, 0.9508, 0.3683], ["Ba", "1a", 0.2467, 0.5773, 0.1722], ["Ba", "1a", 0.3677, 0.2018, 0.9396], ["Ba", "1a", 0.4191, 0.8372, 0.7455], ["Ba", "1a", 0.5709, 0.1577, 0.3276], ["Ba", "1a", 0.6165, 0.7824, 0.1115], ["Bi", "1a", 0.1219, 0.2722, 0.5979], ["Bi", "1a", 0.4618, 0.5055, 0.5209], ["Bi", "1a", 0.6911, 0.425, 0.8978], ["Bi", "1a", 0.7808, 0.0663, 0.671], ["Bi", "1a", 0.8422, 0.7349, 0.4421], ["Bi", "1a", 0.9254, 0.3511, 0.2187], ["F", "1a", 0.0396, 0.0467, 0.6725], ["F", "1a", 0.0479, 0.8139, 0.2694], ["F", "1a", 0.0506, 0.5437, 0.5105], ["F", "1a", 0.0977, 0.1521, 0.1317], ["F", "1a", 0.1226, 0.2832, 0.3431], ["F", "1a", 0.1315, 0.4352, 0.0371], ["F", "1a", 0.171, 0.7472, 0.9208], ["F", "1a", 0.2314, 0.1038, 0.7955], ["F", "1a", 0.2624, 0.4039, 0.7012], ["F", "1a", 0.288, 0.7154, 0.6022], ["F", "1a", 0.3127, 0.8894, 0.0546], ["F", "1a", 0.3294, 0.0623, 0.5109], ["F", "1a", 0.3506, 0.3845, 0.413], ["F", "1a", 0.3827, 0.6791, 0.3189], ["F", "1a", 0.4477, 0.0321, 0.1936], ["F", "1a", 0.4831, 0.346, 0.0776], ["F", "1a", 0.5055, 0.4837, 0.7663], ["F", "1a", 0.5211, 0.6265, 0.9786], ["F", "1a", 0.5655, 0.2349, 0.6089], ["F", "1a", 0.573, 0.9713, 0.8394], ["F", "1a", 0.6019, 0.6942, 0.4552], ["F", "1a", 0.6511, 0.4371, 0.3142], ["F", "1a", 0.6645, 0.9348, 0.5453], ["F", "1a", 0.7065, 0.174, 0.8752], ["F", "1a", 0.7568, 0.6334, 0.7144], ["F", "1a", 0.7626, 0.9102, 0.233], ["F", "1a", 0.7983, 0.244, 0.1051], ["F", "1a", 0.8152, 0.535, 0.0157], ["F", "1a", 0.8529, 0.8692, 0.8865], ["F", "1a", 0.8638, 0.3084, 0.5902], ["F", "1a", 0.8667, 0.1338, 0.3947], ["F", "1a", 0.914, 0.5937, 0.2555], ["F", "1a", 0.9549, 0.8435, 0.5646], ["F", "1a", 0.9722, 0.3331, 0.8182]], "relaxed_in": "r²SCAN", "starting_structure": "a calculated one from the Materials Project"}, "values": {"sites": {"Ba1": {"Vzz_1e21_V_per_m2": 7.45, "asymmetry": 0.67, "isotope": "137Ba", "quadrupole_coupling_size_MHz": 42.5, "highest_NQR_line_MHz": 22.8}, "Ba2": {"Vzz_1e21_V_per_m2": 4.18, "asymmetry": 0.23, "isotope": "137Ba", "quadrupole_coupling_size_MHz": 23.8, "highest_NQR_line_MHz": 12.0}, "Ba3": {"Vzz_1e21_V_per_m2": 7.67, "asymmetry": 0.79, "isotope": "137Ba", "quadrupole_coupling_size_MHz": 43.8, "highest_NQR_line_MHz": 24.1}, "Ba4": {"Vzz_1e21_V_per_m2": 7.08, "asymmetry": 0.87, "isotope": "137Ba", "quadrupole_coupling_size_MHz": 40.4, "highest_NQR_line_MHz": 22.6}, "Ba5": {"Vzz_1e21_V_per_m2": 6.62, "asymmetry": 0.8, "isotope": "137Ba", "quadrupole_coupling_size_MHz": 37.8, "highest_NQR_line_MHz": 20.8}, "Ba6": {"Vzz_1e21_V_per_m2": 7.26, "asymmetry": 0.54, "isotope": "137Ba", "quadrupole_coupling_size_MHz": 41.4, "highest_NQR_line_MHz": 21.7}, "Ba7": {"Vzz_1e21_V_per_m2": 4.24, "asymmetry": 0.46, "isotope": "137Ba", "quadrupole_coupling_size_MHz": 24.2, "highest_NQR_line_MHz": 12.5}, "Ba8": {"Vzz_1e21_V_per_m2": 7.25, "asymmetry": 0.44, "isotope": "137Ba", "quadrupole_coupling_size_MHz": 41.4, "highest_NQR_line_MHz": 21.3}, "Bi1": {"Vzz_1e21_V_per_m2": 5.44, "asymmetry": 0.61, "Vzz_axis": "at 75° to its shortest bond (to F)", "isotope": "209Bi", "quadrupole_coupling_size_MHz": 55.5, "highest_NQR_line_MHz": 8.96}, "Bi2": {"Vzz_1e21_V_per_m2": 8.41, "asymmetry": 0.41, "Vzz_axis": "at 59° to its shortest bond (to F)", "isotope": "209Bi", "quadrupole_coupling_size_MHz": 85.8, "highest_NQR_line_MHz": 14.1}, "Bi3": {"Vzz_1e21_V_per_m2": 12.7, "asymmetry": 0.47, "Vzz_axis": "at 62° to its shortest bond (to F)", "isotope": "209Bi", "quadrupole_coupling_size_MHz": 129, "highest_NQR_line_MHz": 21.1}, "Bi4": {"Vzz_1e21_V_per_m2": 7.25, "asymmetry": 0.86, "Vzz_axis": "at 49° to its shortest bond (to F)", "isotope": "209Bi", "quadrupole_coupling_size_MHz": 74.0, "highest_NQR_line_MHz": 11.6}, "Bi5": {"Vzz_1e21_V_per_m2": 9.42, "asymmetry": 0.48, "Vzz_axis": "at 63° to its shortest bond (to F)", "isotope": "209Bi", "quadrupole_coupling_size_MHz": 96.1, "highest_NQR_line_MHz": 15.7}, "Bi6": {"Vzz_1e21_V_per_m2": 13.4, "asymmetry": 0.28, "Vzz_axis": "along c", "isotope": "209Bi", "quadrupole_coupling_size_MHz": 137, "highest_NQR_line_MHz": 22.7}, "F1": {"Vzz_1e21_V_per_m2": 4.02, "asymmetry": 0.1}, "F2": {"Vzz_1e21_V_per_m2": 4.23, "asymmetry": 0.21}, "F3": {"Vzz_1e21_V_per_m2": 5.62, "asymmetry": 0.09}, "F4": {"Vzz_1e21_V_per_m2": 4.66, "asymmetry": 0.21}, "F5": {"Vzz_1e21_V_per_m2": 5.05, "asymmetry": 0.04}, "F6": {"Vzz_1e21_V_per_m2": 4.71, "asymmetry": 0.32}, "F7": {"Vzz_1e21_V_per_m2": -0.67, "asymmetry": 0.55}, "F8": {"Vzz_1e21_V_per_m2": 3.74, "asymmetry": 0.27}, "F9": {"Vzz_1e21_V_per_m2": 3.66, "asymmetry": 0.55}, "F10": {"Vzz_1e21_V_per_m2": 4.4, "asymmetry": 0.29}, "F11": {"Vzz_1e21_V_per_m2": 0.37, "asymmetry": 0.24}, "F12": {"Vzz_1e21_V_per_m2": 3.37, "asymmetry": 0.36}, "F13": {"Vzz_1e21_V_per_m2": 4.2, "asymmetry": 0.35}, "F14": {"Vzz_1e21_V_per_m2": 4.34, "asymmetry": 0.2}, "F15": {"Vzz_1e21_V_per_m2": -0.71, "asymmetry": 0.18}, "F16": {"Vzz_1e21_V_per_m2": 4.85, "asymmetry": 0.36}, "F17": {"Vzz_1e21_V_per_m2": 6.09, "asymmetry": 0.06}, "F18": {"Vzz_1e21_V_per_m2": 4.77, "asymmetry": 0.21}, "F19": {"Vzz_1e21_V_per_m2": 6.14, "asymmetry": 0.14}, "F20": {"Vzz_1e21_V_per_m2": 3.83, "asymmetry": 0.24}, "F21": {"Vzz_1e21_V_per_m2": 5.51, "asymmetry": 0.13}, "F22": {"Vzz_1e21_V_per_m2": 5.59, "asymmetry": 0.11}, "F23": {"Vzz_1e21_V_per_m2": 3.74, "asymmetry": 0.58}, "F24": {"Vzz_1e21_V_per_m2": 5.67, "asymmetry": 0.1}, "F25": {"Vzz_1e21_V_per_m2": 5.89, "asymmetry": 0.13}, "F26": {"Vzz_1e21_V_per_m2": 4.59, "asymmetry": 0.31}, "F27": {"Vzz_1e21_V_per_m2": 3.78, "asymmetry": 0.7}, "F28": {"Vzz_1e21_V_per_m2": 3.67, "asymmetry": 0.74}, "F29": {"Vzz_1e21_V_per_m2": 3.93, "asymmetry": 0.47}, "F30": {"Vzz_1e21_V_per_m2": 5.53, "asymmetry": 0.63}, "F31": {"Vzz_1e21_V_per_m2": 5.19, "asymmetry": 0.13}, "F32": {"Vzz_1e21_V_per_m2": 5.5, "asymmetry": 0.12}, "F33": {"Vzz_1e21_V_per_m2": 3.91, "asymmetry": 0.45}, "F34": {"Vzz_1e21_V_per_m2": 5.41, "asymmetry": 0.19}}}, "ground_state": {"method": "r²SCAN", "program": "dft", "energy_above_hull_meV_per_atom": 0, "magnetic_order": "none"}, "notes_on_the_results": {"notes": ["By Löwdin's projections, Bi3's p orbital along the axis of Vzz holds 0.39 electrons, and the two across it 0.42 each on average; Bi5's p orbital along the axis of Vzz holds 0.40 electrons, and the two across it 0.42 each on average; Bi6's p orbital along the axis of Vzz holds 0.39 electrons, and the two across it 0.42 each on average. These counts move charge from anions to cations, so they compare only between sites with like neighbours, and to about 0.03 electron. In our tests an imbalance of under 0.2 electron followed the gradient poorly.", "Where the asymmetry is near 1, Vzz's sign and axis say little.", "The remaining notes are on the crystal's structure and ground state.", "The ground state's band edges weren't searched for again with spin–orbit coupling, so its gap with that may be too wide."]}, "run_times": {"this_property": ["r²SCAN single point with electric field gradients (48 atoms, 60 k-points, 800 eV cutoff): 4.3 min on 16 vCPUs (AMD EPYC).", "r²SCAN single point (48 atoms, 60 k-points): 96 s on 16 vCPUs (AMD EPYC).", "Together these used 94 vCPU-minutes."]}}